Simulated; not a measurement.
{"title": "A matched pair for the selective deposition of Mo: MoCl₅, with pyridine as the inhibitor, on TiN(100) and on Al₂O₃", "precursor": "MoCl₅ [molybdenum pentachloride]", "inhibitor": "pyridine", "co-reactant": "H₂ [hydrogen]", "series": ["Selective deposition: each precursor, after pyridine, on two surfaces. The first is bare TiN(100), and the second is amorphous Al₂O₃ with 7.2 OH per nm²", "Selective deposition: MoCl₅ [molybdenum pentachloride], after each inhibitor, on two surfaces. The first is bare TiN(100), and the second is amorphous Al₂O₃ with 7.2 OH per nm²"], "method": "Plane-wave PAW DFT, on periodic slabs. Learned potentials quenched any glass and proposed the poses and paths, and r²SCAN+rVV10 refined the lowest, so it gives the structures, bond lengths and charges. The other functionals' energies are single points on those structures, with hybrids only where the slab has a gap. A lower pose or path may exist, and only a few sorts of first reaction were searched. On a layer those were up to three sorts at what is left of the surface, and one attack on the inhibitor.", "known_errors": "Such calculations failed our test of whether they predict a measured selectivity. A kinetic rule, which we fixed beforehand, turned their energies into a call of growth on one surface, on the other, or with no selectivity. It was right for 22 of 50 published cases (44%), where always saying “no selectivity” is right for 25. Of the 25 selective cases it got 6 and had 3 backwards, and it called 9 of the other 25 selective. Where all the functionals agreed it was right for 19 of 38. On 24 further cases it got 11, as does that same guess. This tests the slabs, the energies and that rule together, and says nothing of any one energy's accuracy. The simpler comparisons of rates that are given here weren't tested themselves, and neither they nor the methods' agreement should be read as a forecast of whether or where a film grows. Each surface is one small, ideal patch, which is taken to stay as it is. A rate is that of the most reactive site that was found, however scarce, so a face with few such sites can seem as reactive as one with many. Steps, grain boundaries, dirt, later reactions, the precursor's decomposition in the gas and the growth of nuclei are left out, so a ratio of first steps' rates isn't a film's selectivity. This method's transition states missed our check against measurements: r²SCAN+rVV10 put 18 of 19, mostly of small molecules on silicon and metals, lower against the gas than experiments do, and was off by 0.38 eV on average (76% of their mean size, or 3.7 decades in a rate at 250 °C), and rev-vdW-DF2 by 0.30 eV (59%). A second check judged r²SCAN+rVV10's mean errors by pass marks that we fixed beforehand. Its measurements are mostly of small molecules, and its desorptions mostly of weakly bound ones, near 200 K. The 55 free-energy barriers to desorption from metals were 22% off, mostly too high, which passes, but is no better than guessing one value for all (rev-vdW-DF2 was 30% off, mostly too low, and misses). Without Au and Ag r²SCAN+rVV10's error is 32%, which would miss. The 31 on bare oxides and graphite were 18% off, which passes (rev-vdW-DF2 was 29% off, and misses). The 20 prefactors of desorption were 1.5 decades off, mostly too high, which only just passes, but is no better than guessing one value for all. The 16 free-energy barriers to a first reaction on metals were 26% off, mostly too low, which misses (rev-vdW-DF2 was 26% off, mostly too low, and misses). The 14 free-energy barriers to a layer's decomposition on metals were 51% off, mostly too high, which misses, and is no better than guessing one value for all (rev-vdW-DF2 was 50% off, and misses). The worst was four times too high, in a perfect layer that left its fragments no free site, and 3 more layers gave no value. The 10 chances that a precursor reacts at a collision were 4.2 decades off, too high in 8, which misses, and is no better than guessing one value for all (rev-vdW-DF2 was 4.0 decades off, too high in 8, and misses). About half of those references are our estimates from the dose that saturates a face, whereas the calculation is for its best site. The 12 chances that H₂ or CH₄ reacts at a collision with a metal were 1.6 decades off, too high in 12, which passes (rev-vdW-DF2 was 1.0 decades off, too high in 10, and passes). The 43 full layers' densities were 27% off, which misses. On metals the outcome was right for 42 of 43 molecules that react on heating, and 18 of 27 that leave whole, which misses. Another 5 of its slowest cases hadn't ended. No rate was checked for a precursor of Mo, Ru or Hf, on a native oxide, or for any precursor on a layer. The Al₂O₃ slab isn't in its lowest form. The values here count from the slab as it was prepared, unless they say otherwise.", "definitions": "Energies are electronic ones, in eV, with no zero-point term. A binding energy, a top and a reaction energy count from the surface and the molecule apart, and are negative where they lie lower. A reaction's top is its highest saddle, or what stands in for one, and its products may lie higher still. Its barrier is that top above the whole molecule's bound state, as it's given. No barrier was searched between that state and the gas or a path's start, so the desorption barrier is taken as the binding's size. A reaction's values are those of the site where its path was followed, and its product may lie lower at another. A table of the fastest reaction's rates takes each method's own fastest at each temperature. But on a layer each reaction's way in from the gas was followed too, and gives the top where it's the harder step. A layer's loss counts from the intact layer, with any co-reactant apart. It's that of one of the better-held molecules, so a weaker one may go sooner, and the last ones later. A method that has no value for it is given r²SCAN+rVV10's in the fates. Those and the uptakes are a freshly dosed layer's, before any co-reactant. A star marks what is bound to the surface, and ·H a molecule or ligand that has taken up a hydrogen.", "rates": {"about": "Rates are by transition-state theory, from each named method's energies on r²SCAN+rVV10's structures, with a value for each temperature. The spread is the range of the methods' logarithms. rev-vdW-DF2 and optB88-vdW are close kin, so their agreement shows little. Gases are ideal, with their translation, rigid rotation, symmetry number and spin. Calculated vibrations are r²SCAN+rVV10's harmonic ones, of the whole molecule and of the surface's light atoms that it engages. A small imaginary one counts as real, and any under 50 cm⁻¹ is raised to that. Vibrations from the clean face are r²SCAN+rVV10's harmonic ones for the same sort of state without the inhibitor, so they leave out any entropy that crowding takes. Estimated vibrations come from a rule of ours, which turns a gas's rigid motions into soft vibrations and is fitted to calculated ones, so their prefactors are only typical ones. On 919 calculated states, most of them outside that fit, it misses the free energy's thermal part by 12% on average (about 13-fold in a rate at 280 °C), and by far more with bulky ligands, so it's shifted to match a like calculated state where there is one. Every site is taken to cover 0.2 nm², to match the calculated one, to ignore its neighbours and to trap each molecule that strikes it while it's empty. Desorption follows from that by detailed balance. “At once” marks a constant over kT/h, about 10¹³ s⁻¹, where this theory fails and no spread is given. A reaction's rate is how fast an unreacted site is converted for good, if that were its only reaction. A product can fall back until its by-product leaves, or until a further step uses it up, which is assumed to take a second. Only the time that a site spends unreacted is counted, so a rate can exceed that step's. A layer's group that leaves as a molecule counts as lost only once it's in the gas. An H atom that splits off an arriving molecule on a metal is assumed not to return. The rate includes the wait for a molecule, so it can't exceed the collisions, and methods that all reach that limit may still differ on the barrier. Tunnelling, other conformers and a weakly bound molecule's free gliding are left out, so the spread isn't the whole error. These are single steps on an ideal face, and not rates of growth.", "celsius": [250, 400, 550], "pressures_Pa": {"precursor": 10, "inhibitor": 100, "co-reactant": 100}}, "surfaces": {"TiN(100)": {"is": "bare TiN(100)", "work_function_eV": {"r²SCAN+rVV10": 2.79}}, "Al₂O₃": {"is": "amorphous Al₂O₃ with 7.2 OH per nm²", "note": "This is one patch of 1.1 nm² of one glass, whose sites differ from each other and from other patches'.", "its_form_here": "These are the values of another form of the surface, 0.15 eV below the prepared one in r²SCAN+rVV10, to which it relaxed once a molecule was taken off.", "slab's_band_edges_from_the_vacuum_eV": {"r²SCAN+rVV10": {"highest_filled": -6.02, "lowest_empty": -1.62}, "HSE06-D3(BJ)": {"highest_filled": -6.81, "lowest_empty": -1.44}}}}, "precursor_on_the_clean_surfaces": {"TiN(100)": {"cell": "1.16 nm², 104 atoms before the gas, 3×3 k-points and 510 eV", "whole_molecule": {"held_by": "4 bonds between its Cl and the face's Ti and 1 bond between its Mo and the face's N", "shortest_distances_Å": {"its Cl to the face's Ti": 2.42, "its Mo to the face's N": 2.23}, "its_most_stretched_bond": "Mo–Cl, by 10%", "bader_charge_of_the_bound_molecule_e": -1.43, "binding_energy_eV": {"r²SCAN+rVV10": -6.57, "rev-vdW-DF2": -5.69, "optB88-vdW": -5.89, "spread": "0.88 eV (13%)"}, "vibrations": "calculated", "desorption": {"log10_prefactor_per_second_at_400_C": 18.9, "log10_rate_constant_per_second": {"r²SCAN+rVV10": [-43.1, -29.3, -20.5], "rev-vdW-DF2": [-34.6, -22.7, -15.1], "optB88-vdW": [-36.6, -24.2, -16.4], "spread": [8.5, 6.6, 5.4]}}}, "fastest_reaction_by_r²SCAN+rVV10_at_400_C": {"equation": "MoCl₅ → MoCl₄* + Cl*", "doubts": ["Some of these results are doubtful; see the notes after them."], "sort": "scission of its Mo–Cl bond", "lengths_at_its_top_Å": {"Mo–Cl, parting": 3.46}, "bader_charge_of_the_gas's_atoms_at_its_end_e": -1.78, "reaction_energy_eV": {"r²SCAN+rVV10": -6.79, "rev-vdW-DF2": -5.97, "optB88-vdW": -6.19, "spread": "0.82 eV (12%)"}, "vibrations": "calculated", "log10_prefactor_per_second_at_400_C": 12.8, "notes_on_the_results": {"doubts": ["By r²SCAN+rVV10 at 400 °C its product mostly falls back, so its rate rests on the assumed further step, and would be higher if that is quicker."]}}}}, "inhibitor_on_the_clean_surfaces": {"TiN(100)": {"cell": "1.16 nm², 104 atoms before the gas, 3×3 k-points and 510 eV", "whole_molecule": {"held_by": "1 bond between its N and the face's Ti and 1 bond between its C and the face's Ti", "shortest_distances_Å": {"its N to the face's Ti": 2.06, "its C to the face's Ti": 2.26}, "its_most_stretched_bond": "C–C, by 6%", "bader_charge_of_the_bound_molecule_e": -1.06, "binding_energy_eV": {"r²SCAN+rVV10": -1.34, "rev-vdW-DF2": -0.94, "optB88-vdW": -1.07, "spread": "0.40 eV (30%)"}, "vibrations": "calculated", "desorption": {"log10_prefactor_per_second_at_400_C": 17.9, "log10_rate_constant_per_second": {"r²SCAN+rVV10": [5.6, 8.4, 10.1], "rev-vdW-DF2": [9.5, 11.4, 12.5], "optB88-vdW": [8.2, 10.4, 11.7], "spread": [3.9, 3.0, 2.4]}}}, "fastest_reaction_by_r²SCAN+rVV10_at_400_C": {"equation": "pyridine → C₅H₄N* + H*, by C–H scission, on the face's metal atoms", "doubts": ["Some of these results are doubtful; see the notes after them."], "sort": "scission of one of its C–H bonds on the face's metal atoms", "lengths_at_its_top_Å": {"C–H, parting": 1.75}, "bader_charge_of_the_gas's_atoms_at_its_end_e": -1.12, "reaction_energy_eV": {"r²SCAN+rVV10": -0.69, "rev-vdW-DF2": -0.35, "optB88-vdW": -0.56, "spread": "0.34 eV (49%)"}, "vibrations": "calculated", "log10_prefactor_per_second_at_400_C": 14.3, "notes_on_the_results": {"doubts": ["By r²SCAN+rVV10 at 400 °C its H could return within a second, so its rate holds only if that H is carried off."]}}, "other_reactions": [{"equation": "pyridine → C₅H₄N* + H*, by C–H scission, with the H going to the face's N", "r²SCAN+rVV10": {"reaction_energy_eV": -0.17}, "notes_on_the_results": {"doubts": ["At 400 °C its product mostly falls back."]}}]}, "Al₂O₃": {"cell": "1.11 nm², 111 atoms before the gas, 1×1 k-points and 540 eV", "doubts": ["Some of these results are doubtful; see the notes after them."], "whole_molecule": {"held_by": "1 bond between its N and the face's Al", "shortest_distances_Å": {"its N to the face's Al": 2.04}, "bader_charge_of_the_bound_molecule_e": 0.01, "binding_energy_eV": {"r²SCAN+rVV10": -1.47, "rev-vdW-DF2": -1.34, "optB88-vdW": -1.48, "HSE06-D3(BJ)": -1.47, "ωB97M-V": -1.49, "spread": "0.15 eV (10%)"}, "vibrations": "calculated", "desorption": {"log10_prefactor_per_second_at_400_C": 16.8, "log10_rate_constant_per_second": {"r²SCAN+rVV10": [4.3, 7.1, 8.9], "rev-vdW-DF2": [5.6, 8.1, 9.7], "optB88-vdW": [4.2, 7.0, 8.8], "HSE06-D3(BJ)": [4.3, 7.1, 8.9], "ωB97M-V": [4.1, 6.9, 8.7], "spread": [1.5, 1.2, 1.0]}}}, "reactions": "None was found, of the sorts that are searched.", "notes_on_the_results": {"doubts": ["One of the face's protons moved to, or well towards, another atom under the bound molecule. The binding includes that, and no barrier to it was searched for."]}}}, "inhibitor_layers": {"TiN(100)": {"form": "a layer of C₅H₄N from pyridine, held by C–Ti and N–Ti bonds (pyridine → C₅H₄N* + ½ H₂)", "doubts": ["Some of these results are doubtful; see the notes after them."], "molecules_in_the_cell": 8, "molecules_per_nm2": 4.5, "height_Å": 5.4, "bonds_to_the_face": {"C–Ti": {"for_each_molecule": 1.0, "mean_Å": 2.22}, "N–Ti": {"for_each_molecule": 1.0, "mean_Å": 2.19}}, "share_of_the_face_hidden_from_above": 0.89, "widest_opening_from_above_Å": 1.6, "widest_opening_with_one_missing_Å": 2.1, "energy_of_adding_the_first_eV": {"r²SCAN+rVV10": -0.8, "rev-vdW-DF2": -0.61, "optB88-vdW": -0.74, "spread": "0.19 eV (24%)"}, "loss_by_H₂": {"equation": "C₅H₄N* + H₂ → pyridine + H*", "reaction_energy_with_the_by_product_in_the_gas_eV": {"r²SCAN+rVV10": 0.79, "rev-vdW-DF2": 0.69, "optB88-vdW": 0.88, "spread": "0.19 eV (24%)"}, "vibrations": "calculated", "log10_rate_per_molecule_per_second": {"r²SCAN+rVV10": [-1.1, 0.0, 0.6], "rev-vdW-DF2": [-1.3, -0.2, 0.4], "optB88-vdW": [-1.7, -0.5, 0.2], "spread": [0.6, 0.5, 0.4]}}, "notes_on_the_results": {"doubts": ["The program warned of the cell with 1 molecule (density in vacuum).", "The program warned of the cell with 2 molecules (density in vacuum).", "The program warned of the cell with 3 molecules (density in vacuum).", "The program warned of the cell with 4 molecules (density in vacuum).", "The program warned of the cell with 5 molecules (density in vacuum).", "The program warned of the cell with 6 molecules (density in vacuum).", "The program warned of the cell with 7 molecules (density in vacuum).", "The program warned of the cell with 8 molecules (density in vacuum).", "The program warned of the cell with 9 molecules (density in vacuum).", "The program warned of the layer with a hole (density in vacuum)."]}}, "Al₂O₃": {"form": "a layer of whole pyridine molecules (pyridine → pyridine*)", "doubts": ["Some of these results are doubtful; see the notes after them."], "molecules_in_the_cell": 1, "molecules_per_nm2": 0.9, "height_Å": 4.3, "bonds_to_the_face": {"N–Al": {"for_each_molecule": 1.0, "mean_Å": 2.04}}, "share_of_the_face_hidden_from_above": 0.2, "widest_opening_from_above_Å": 8.3, "face's_protons_left_in_the_cell": {"O–H": 8}, "energy_of_adding_the_first_eV": {"r²SCAN+rVV10": -1.46, "rev-vdW-DF2": -1.35, "optB88-vdW": -1.49, "HSE06-D3(BJ)": -1.44, "ωB97M-V": -1.48, "spread": "0.14 eV (10%)"}, "notes_on_the_results": {"doubts": ["The layer that we call full hides 20% of the face, not counting the face's own groups, and has an opening 8.3 Å wide. One more molecule can be added, and only our criterion on its energy stops the layer there."]}}}, "precursor_on_a_full_layer": {"TiN(100)": {"cell": "1.78 nm², with 240 atoms in the slab and its layer, 2×2 k-points and a cutoff of 510 eV", "doubts": ["Some of these results are doubtful; see the notes after them."], "whole_molecule": {"held_by": "the charge that it has traded with the surface, with no bond or hydrogen bond, going by distances", "shortest_distances_Å": {"its Cl to an inhibitor's H": 2.66}, "height_of_its_Mo_above_the_undisturbed_layer's_highest_heavy_atom_Å": 2.6, "bader_charge_of_the_bound_molecule_e": -0.9, "binding_energy_eV": {"r²SCAN+rVV10": -2.52, "rev-vdW-DF2": -1.96, "optB88-vdW": -2.24, "spread": "0.56 eV (22%)"}, "vibrations": "estimated", "desorption": {"log10_prefactor_per_second_at_400_C": 16.8, "log10_rate_constant_per_second": {"r²SCAN+rVV10": [-6.1, -0.9, 2.3], "rev-vdW-DF2": [-0.7, 3.2, 5.7], "optB88-vdW": [-3.3, 1.2, 4.0], "spread": [5.4, 4.1, 3.4]}}}, "note_on_the_rates": "They take the molecule to wait as the bound ion, whose coverage isn't known. An empty site's rate, which is an upper limit, has a log10 of 4.1 at 400 °C in r²SCAN+rVV10.", "notes_on_the_results": {"doubts": ["The bound precursor is partly or wholly an ion, with no bond to the face or the layer. Such ions repel, so this binding holds only for about one to a cell, and doesn't show that they would fill the sites. No hybrid checked that transfer of charge, which semilocal functionals tend to overstate."]}}, "Al₂O₃": "It wasn't calculated, since this layer isn't shown to stay at any of these temperatures, by any of the methods."}, "precursor_on_a_layer_with_one_molecule_missing": {"TiN(100)": {"cell": "1.78 nm², with 230 atoms in the slab and its layer, 2×2 k-points and a cutoff of 510 eV", "not_searched": ["The products of scission of its Mo–Cl bond didn't keep their bonds as DFT relaxed them."], "whole_molecule": {"held_by": "bonding of its Cl to the face's Ti and bonding of its Mo to an inhibitor's C", "shortest_distances_Å": {"its Mo to an inhibitor's C": 2.62, "its Cl to the face's Ti": 2.44}, "height_of_its_Mo_above_the_undisturbed_layer's_highest_heavy_atom_Å": -0.3, "bader_charge_of_the_bound_molecule_e": -1.55, "binding_energy_eV": {"r²SCAN+rVV10": -3.55, "rev-vdW-DF2": -2.45, "optB88-vdW": -2.88, "spread": "1.10 eV (31%)"}, "vibrations": "estimated", "desorption": {"log10_prefactor_per_second_at_400_C": 19.3, "log10_rate_constant_per_second": {"r²SCAN+rVV10": [-14.1, -6.7, -2.0], "rev-vdW-DF2": [-3.5, 1.6, 4.8], "optB88-vdW": [-7.6, -1.6, 2.2], "spread": [10.6, 8.3, 6.8]}}}, "fastest_reaction_by_r²SCAN+rVV10_at_400_C": {"equation": "[C₅H₄N]* + MoCl₅ → Cl* + [C₅H₄N]MoCl₄*, where the inhibitor's group is in square brackets", "doubts": ["Some of these results are doubtful; see the notes after them."], "sort": "an attack at the N that anchors the inhibitor, with a ligand going to the face's Ti", "vibrations": "estimated", "notes_on_the_results": {"doubts": ["No barrier was found on the path to its product. By r²SCAN+rVV10 at 400 °C its product mostly falls back, so its rate rests on the assumed further step, and would be higher if that is quicker.", "That nothing hinders its way from the gas is the learned potential's finding alone.", "Other bonds changed too, or an inhibitor was pushed up, and the energies include that."]}}}, "Al₂O₃": "It wasn't calculated, since this layer isn't shown to stay at any of these temperatures, by any of the methods."}, "comparison": {"about": "These are calculated steps on ideal slabs, and no forecast of whether or where a film grows, even where the methods agree. A rule that we built on such steps called 22 of 50 published cases of selective deposition rightly (44%), where always saying “no selectivity” gets 25. What follows comes from the same states as the rates above. The precursor's uptake is how often an empty site gains it for at least a second. Where the bound molecule stays that long, every collision is assumed to count, less any that a calculated saddle before that state turns back. Otherwise it's the collisions times the chance of its likeliest reaction that leaves its central atom there. It has a range where a product can fall back or carry that atom off, or where the whole molecule, if it ignored its neighbours, would fill most sites but leaves within a second, as the further step that uses that state up takes a second or no time. Where r²SCAN+rVV10 has a by-product leave within that second, its calculated exit is the further step, and gives no range. By our own criterion the inhibitor stays where a lone molecule takes the layer's form within 100 s at 100 Pa, and then can't return to the gas within a second. A form that loses an H to a metal, or an acidic one to a bare metallic nitride's N or a metal's adsorbed O (whose hop to the metal is assumed), stays instead unless it's over 0.2 eV uphill in free energy, with that H adsorbed or gone as H₂ at 0.1 Pa, and always where we lack the H's energy. The layer is then taken to be complete, unless heat removes one of its molecules, or takes one over the top of a scission on a metal (other than a β hydrogen's), within a second, which may only thin it, and the precursor then has no rate. Nor has it where a form that wouldn't last crosses such a top, or loses one of two fragments other than H, sooner than it returns to the gas. Otherwise, where no form stays the surface is taken to be clean, though a few molecules may still break there, and where only another form does, whose layer wasn't calculated, the precursor has no rate. A layer is full by our own cut-off on what a further molecule gains, and a missing molecule's site is as it was before the inhibitor came. Further bonds, cross-links and reactions of a molecule's leftover ligands are left out, and only a few sorts of loss were searched. A form that has given off a by-product is assumed not to return, though on a hydroxylated oxide it might, by taking a neighbouring OH's proton.", "the_inhibitor's_fate": {"TiN(100)": {"note": "These leave out its decomposition, which has no calculated rate.", "r²SCAN+rVV10": ["stays unless it decomposes", "stays unless it decomposes", "stays but may not fill its layer"], "rev-vdW-DF2": ["stays unless it decomposes", "stays but may not fill its layer", "stays only if its by-product can't return"], "optB88-vdW": ["stays unless it decomposes", "stays unless it decomposes", "stays but may not fill its layer"]}, "Al₂O₃": {"r²SCAN+rVV10": ["doesn't stay", "doesn't stay", "doesn't stay"], "rev-vdW-DF2": ["doesn't stay", "doesn't stay", "doesn't stay"], "optB88-vdW": ["doesn't stay", "doesn't stay", "doesn't stay"], "HSE06-D3(BJ)": ["doesn't stay", "doesn't stay", "doesn't stay"], "ωB97M-V": ["doesn't stay", "doesn't stay", "doesn't stay"]}}, "log10_of_the_precursor's_uptake_on_TiN(100)_over_that_on_Al₂O₃": {"without the inhibitor": {"r²SCAN+rVV10": [0.0, 0.0, 0.0], "rev-vdW-DF2": [0.0, 0.0, 0.0], "optB88-vdW": [0.0, 0.0, 0.0], "spread": [0.0, 0.0, 0.0]}}, "at_400_C": {"the inhibitor": "By r²SCAN+rVV10, on TiN(100) the inhibitor stays unless it decomposes, and on Al₂O₃ it doesn't stay. On TiN(100) the layer's form lasts only if the H that it loses is carried off. On TiN(100) H₂ removes a better-held molecule of the layer in about 10^0 s (C₅H₄N* + H₂ → pyridine + H*, +0.8 eV). What that leaves can differ from the calculated gap. On TiN(100) no rate is given for the layer's loss by heat.", "without the inhibitor": "By r²SCAN+rVV10, on TiN(100) the precursor binds by 6.6 eV and stays, and is assumed to be taken up at every collision, which is an upper limit, as any barrier on its way in is left out. On Al₂O₃ the precursor is taken up by reacting (O–H* + MoCl₅ → O–MoCl₄* + HCl), at about 10^4 s⁻¹. On Al₂O₃ part of that reaction's way has no calculated top, so the rate may be too high. Its calculated uptake is within tenfold on the two by all 3 methods. It's over 1 s⁻¹ on both by all 3 methods."}}, "run_times": {"about": "Measured hours of all the calculations that this pair draws on, most of which other records share. A card is a GPU.", "programs": ["dft", "dft", "PET-MAD-S 1.6.0", "simple-dftd3 1.7"], "r²SCAN+rVV10": {"core_hours": 920.56}, "rev-vdW-DF2": {"core_hours": 96.97}, "optB88-vdW": {"core_hours": 108.94}, "HSE06-D3(BJ)": {"core_hours": 1.53, "card_hours": 0.1}, "ωB97M-V": {"core_hours": 0.21, "card_hours": 0.06}, "searches, and other runs": {"core_hours": 408.08, "card_hours": 0.2}}}